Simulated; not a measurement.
{"formula": "FeCo7", "space_group": "Pmmm", "property": "magnetic moments under pressure", "method": {"name": "r²SCAN, from cells of slightly less and more volume with the shape and atoms relaxed, at 0 K", "program": "dft", "known_error": "In our tests of r²SCAN on three strongly magnetic metals, the net moment's fall with pressure was within 12% of the measured one in two of them, but three times too small in YFe₂, and in 29 crystals whose d ln m/d ln V was 1 or more, another meta-GGA found no magnetic order in half, and typically differed by a factor of two in the rest."}, "notes": ["The remaining notes are on the crystal's structure and ground state.", "r²SCAN puts the magnetic metals Cr, Fe and Co too low in energy beside many of their compounds, so one that has been made can seem unstable, most of all where that element is among its competing phases.", "r²SCAN can give a metal moments that are too large, or that the real one lacks, and can choose the wrong order."], "caution": "The crystal's structure or ground state is in some doubt; see the notes after the results.", "structure": {"cell": {"a": 2.492, "b": 3.516, "c": 10.001}, "sites": [["Fe", "1a", 0, 0, 0], ["Co", "1c", 0, 0, 0.5], ["Co", "2q", 0, 0, 0.2517], ["Co", "2t", 0.5, 0.5, 0.1297], ["Co", "2t", 0.5, 0.5, 0.3761]], "relaxed_in": "r²SCAN", "starting_structure": "a calculated one from the Alexandria database"}, "values": {"log_moment_slope_with_log_volume": 0.41, "hydrostatic_bulk_modulus_GPa": 208}, "ground_state": {"method": "r²SCAN", "program": "dft", "energy_above_hull_meV_per_atom": 52, "magnetic_order": "ferromagnetic"}, "notes_on_the_results": {"notes": ["With 2% less and more volume (steps of 0.02 in ln V), and the shape and atoms relaxed, in the same magnetic order, the pressure changes by +4.33 and −3.98 GPa, which is a bulk modulus of 208 GPa. Each 1% of volume changes a by 0.32%, b by 0.35% and c by 0.33%.", "The integral of the spin density's size, which is 2.20 μB per atom, changes by −0.86% when squeezed and by +0.77% when stretched, so d ln m/d ln V is 0.41. The net moment changes by −0.111 and +0.095 μB per formula unit.", "The remaining notes are on the crystal's structure and ground state.", "Another structure of this formula, one from Alexandria in space group Fm-3m, lies 9 meV per atom below the crystal."]}, "run_times": {"this_property": ["r²SCAN relaxation in a fixed cell, 8 runs (8 atoms, 960 k-points, spin-polarised): from 29 s to 48 s (both of those: 3 steps) on 16 vCPUs (Intel Xeon), summing to 5.0 min."]}}